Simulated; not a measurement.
{"formula": "Mn2CoSi", "space_group": "F-43m", "property": "magnetic moments under pressure", "method": {"name": "r²SCAN, from cells of slightly less and more volume with the shape and atoms relaxed, at 0 K", "program": "dft", "known_error": "In our tests of r²SCAN on three strongly magnetic metals, the net moment's fall with pressure was within 12% of the measured one in two of them, but three times too small in YFe₂, and in 29 crystals whose d ln m/d ln V was 1 or more, another meta-GGA found no magnetic order in half, and typically differed by a factor of two in the rest."}, "notes": ["r²SCAN can give V, Cr or Mn moments that are too large, or that the real metal lacks, and may then make it far too soft. In one test, on ten metals in which a third or more of the atoms were of those elements and had at least 1 μB, three bulk moduli were 24 to 43% below the measured ones, and the rest within 18%.", "The remaining notes are on the crystal's structure and ground state.", "r²SCAN puts the magnetic metals Cr, Fe and Co too low in energy beside many of their compounds, so one that has been made can seem unstable, most of all where that element is among its competing phases.", "r²SCAN can give a metal moments that are too large, or that the real one lacks, and can choose the wrong order.", "r²SCAN's large moments on Mn made several metals' volumes over 5% too large in our tests."], "structure": {"cell": {"a": 5.637}, "sites": [["Mn", "4a", 0, 0, 0], ["Mn", "4c", 0.25, 0.25, 0.25], ["Co", "4b", 0.5, 0.5, 0.5], ["Si", "4d", 0.75, 0.75, 0.75]], "relaxed_in": "r²SCAN", "starting_structure": "a calculated one from the Materials Project"}, "values": {"log_moment_slope_with_log_volume": 2.06, "hydrostatic_bulk_modulus_GPa": 165}, "ground_state": {"method": "r²SCAN", "program": "dft", "energy_above_hull_meV_per_atom": 71, "magnetic_order": "ferrimagnetic"}, "notes_on_the_results": {"notes": ["With 2% less and more volume (steps of 0.02 in ln V), and the shape and atoms relaxed, in the same magnetic order, the pressure changes by +3.52 and −3.10 GPa, which is a bulk modulus of 165 GPa.", "The integral of the spin density's size, which is 1.55 μB per atom, changes by −4.08% when squeezed and by +4.16% when stretched, so d ln m/d ln V is 2.06. The net moment doesn't change."]}, "run_times": {"this_property": ["r²SCAN relaxation in a fixed cell, 3 runs (4 atoms, 17×17×17 k-mesh, spin-polarised, 1 step): 7 to 9 s each on 16 vCPUs (AMD EPYC), summing to 24 s."]}}